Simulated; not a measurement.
{"material": "amorphous As₃₄Ge₂₉S₃₇", "nominal_atomic_percent": {"As": 34.0, "Ge": 29.0, "S": 37.0}, "how_its_cells_were_made": "A learned potential (a NEP) cooled 6 melts of about 100 atoms (starting temperature 1200 K) at 0.7 K/ps, under 0.3 GPa, and another, PET-MAD, annealed them. VASP, in r²SCAN+rVV10 without spin, then relaxed each glass's atoms and volume at 0 K. The melts were cooled under a load, which was chosen to bring six trial glasses near their measured densities. So fast a quench leaves more disorder than a real glass has, and the composition may really crystallise or unmix.", "cell": "Number 5 of 6. One cell's values scatter about the glass's.", "atoms_in_the_cell": {"As": 34, "Ge": 29, "S": 37}, "structure": {"method": "A learned potential's quench, last relaxed in r²SCAN+rVV10 by our DFT code.", "cubic_cell_side_angstrom": 13.521, "positions_angstrom": {"As": [[2.7, 4.5, 10.99], [1.79, 9.89, 2.32], [2.19, 4.4, 6.78], [5.05, 3.61, 13.42], [5.92, 7.53, 8.22], [9.42, 11.3, 2.82], [5.49, 11.13, 7.81], [4.59, 9.58, 10.84], [1.63, 5.44, 0.5], [4.01, 9.16, 8.44], [12.19, 0.52, 13.51], [2.78, 11.27, 12.65], [1.47, 7.7, 4.94], [3.12, 6.31, 8.21], [8.06, 9.7, 9.9], [3.06, 2.5, 9.61], [4.27, 7.48, 0.02], [0.68, 2.08, 10.41], [5.81, 10.45, 2.18], [6.49, 7.91, 10.67], [5.14, 5.01, 11.27], [11.83, 1.55, 2.21], [7.31, 9.5, 7.54], [1.57, 12.14, 1.23], [3.37, 5.14, 4.76], [6.17, 11.4, 10.21], [3.58, 0.85, 6.38], [0.29, 5.79, 5.99], [12.73, 11.74, 0.71], [0.19, 2.21, 7.99], [8.62, 13.51, 2.2], [3.69, 7.3, 5.99], [2.6, 3.27, 13.15], [11.85, 6.21, 13.24]], "Ge": [[0.99, 9.62, 12.39], [9.35, 13.31, 9.88], [0.74, 6.9, 8.12], [6.82, 5.35, 4.28], [9.05, 3.67, 5.8], [11.51, 6.98, 4.37], [12.76, 7.13, 11.12], [12.0, 9.99, 6.08], [10.76, 3.37, 0.95], [9.79, 4.94, 2.62], [6.29, 12.85, 1.69], [8.44, 9.11, 5.22], [11.29, 9.1, 10.57], [9.73, 3.93, 10.44], [11.31, 1.97, 8.06], [5.67, 1.63, 12.07], [3.79, 9.8, 0.87], [1.96, 11.19, 5.89], [6.52, 7.43, 1.04], [11.64, 12.25, 7.25], [9.59, 6.78, 12.34], [5.31, 12.8, 5.17], [1.83, 1.01, 4.66], [7.45, 2.49, 10.42], [9.71, 0.3, 13.52], [11.81, 11.91, 2.97], [0.72, 9.16, 6.79], [0.35, 2.81, 2.78], [0.27, 13.3, 8.31]], "S": [[8.88, 12.49, 11.92], [3.89, 0.87, 10.9], [11.0, 4.5, 4.49], [5.85, 3.78, 9.45], [10.48, 8.34, 6.4], [9.93, 8.95, 12.51], [9.02, 6.22, 10.25], [3.86, 10.88, 4.81], [7.8, 3.92, 2.89], [1.41, 7.82, 11.16], [7.91, 5.92, 0.12], [10.21, 3.91, 7.97], [5.27, 4.01, 5.2], [0.44, 8.73, 0.91], [12.18, 4.02, 12.85], [0.69, 13.32, 10.49], [3.34, 6.32, 1.72], [7.62, 0.75, 8.89], [7.28, 9.51, 0.7], [2.53, 12.7, 7.56], [5.57, 13.13, 13.14], [0.62, 12.6, 4.67], [2.32, 1.76, 2.58], [9.86, 7.15, 2.7], [5.09, 0.49, 3.14], [0.21, 2.53, 5.0], [10.14, 11.53, 8.77], [12.74, 10.69, 11.47], [10.68, 0.59, 6.4], [0.38, 4.99, 2.38], [12.32, 9.87, 3.86], [6.08, 7.21, 3.3], [9.02, 2.47, 13.33], [12.91, 5.66, 9.44], [8.15, 5.84, 5.98], [8.93, 11.4, 5.02], [10.99, 1.22, 10.18]]}}, "density": {"method": "The volume that VASP's r²SCAN+rVV10 gave after the learned potential's quench.", "known_error": "It was about 4% under the measured density in 32 chalcogenide glasses and films.", "g_per_cm3": 3.92}, "thermal_conductivity": {"method": "Calculated by the harmonic theory of Allen and Feldman, in r²SCAN+rVV10 without spin, by our plane-wave PAW DFT code. That relaxed the cell's atoms again at its volume, to 0.003 eV/Å, and found its force constants by perturbation theory, at 300 eV and Γ. They were interpolated to 4×4×4 wavevectors. The long-ranged forces of the Born charges are left out in this cell, where the filled and empty levels at that k-point, which may be a defect's, lie within 0.5 eV, and the levels there are smeared by 0.05 eV. A mode's diffusivity sums its couplings to the others by the heat flux, and we gave that sum's delta function a Gaussian's standard deviation of 0.55 meV, which is four spacings of the lower half of the modes. The modes have Bose–Einstein statistics, and the structure is frozen at every temperature. Anharmonicity, the long free paths of sound waves, any electrons' heat and a film's interfaces are left out.", "known_error": "It usually reads low, and it failed its check on changes. For about 35 chalcogenide glasses and films at room temperature, it gave a median of about 0.75 of the measured value, and 0.6 to 1.15 for eight in ten. Most bulk selenides read about 0.7, as did Ge₂Sb₂Te₅, the best-measured film, while one laboratory's films and two Te-rich glasses mostly read high. It followed the changes among bulk Ge–Ga–Se glasses, but among like tellurides it did worse than assuming none. Other temperatures are unchecked, and many such glasses soften or crystallise below 600 K.", "at_300_k_w_per_m_k": 0.207, "along_x_y_and_z_at_300_k_w_per_m_k": [0.244, 0.193, 0.184], "by_temperature_w_per_m_k": {"100 K": 0.179, "150 K": 0.194, "200 K": 0.201, "250 K": 0.205, "300 K": 0.207, "400 K": 0.209, "500 K": 0.21, "600 K": 0.211}}, "run_times": ["r²SCAN+rVV10 relaxation, perturbation theory and Allen–Feldman sums in our DFT code (100 atoms): 638 s on 16 vCPUs (AMD EPYC)."]}